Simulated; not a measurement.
{"formula": "SrIn(BF4)F2", "space_group": "P1", "property": "spin–orbit splittings at the band edges", "method": {"name": "r²SCAN with spin–orbit coupling", "program": "dft", "known_error": "In our tests on 11 semiconductors with no atom heavier than tellurium, r²SCAN's split-off energies were typically 5% under the measured ones (in Carrier and Wei, arXiv:cond-mat/0403409), while its gaps are usually too narrow, and its spin splittings have had only one test against measurement (Sakano et al., arXiv:1205.3005)."}, "notes": ["The bands, and so the gap, were made self-consistent with spin–orbit coupling, with no atom moved.", "Coordinates of k are in the reciprocal axes of the conventional cell.", "The remaining notes are on the crystal's structure and ground state.", "The gap of a halide in r²SCAN+rVV10 is typically 25 to 35% too narrow, by our tests."], "caution": "The crystal's structure or ground state is in some doubt; see the notes after the results.", "structure": {"cell": {"a": 4.458, "b": 4.981, "c": 7.301, "alpha": 77.49, "beta": 75.35, "gamma": 77.27}, "sites": [["Sr", "1a", 0, 0, 0], ["In", "1a", 0.6088, 0.6736, 0.6306], ["B", "1a", 0.2712, 0.3758, 0.2059], ["F", "1a", 0.1149, 0.6022, 0.296], ["F", "1a", 0.2186, 0.4452, 0.0139], ["F", "1a", 0.154, 0.1328, 0.2919], ["F", "1a", 0.5691, 0.8795, 0.9138], ["F", "1a", 0.5938, 0.3318, 0.1966], ["F", "1a", 0.9627, 0.3489, 0.7319]], "relaxed_in": "r²SCAN+rVV10", "starting_structure": "a calculated one from the Alexandria database"}, "values": {"r²SCAN_gap_without_the_coupling_eV": 3.85, "r²SCAN_gap_with_the_coupling_eV": 3.84, "valence_top_at": "near k = (0.46, −0.25, 0.38)", "conduction_bottom_at": "zone-boundary point k = (0.5, 0, 0)", "valence_spin_splitting_meV": 2, "conduction_spin_splitting_meV": 0, "conduction_spin_splitting_coefficient_α_eV_Å": 0.11}, "ground_state": {"method": "r²SCAN+rVV10", "program": "dft", "energy_above_hull_meV_per_atom": 127, "magnetic_order": "none"}, "notes_on_the_results": {"notes": ["Without the coupling, neither edge is a threefold level that lies clear of the other bands, so no split-off energy is given.", "Spins at the valence edge: the band's two branches lie 1.6 meV apart. The edge is a valley away from the k-points at which time reversal makes them meet, so it has no linear coefficient.", "Spins at the conduction edge: the band's two branches lie within 1 meV of each other. Near the zone-boundary point k = (0.5, 0, 0) they part by 2αk, with a linear coefficient α of 0.11 eV Å roughly along [3 −1 0], under 0.05 roughly along [1 3 −1], and next to nothing at right angles to both. The spins keep mostly to one axis, roughly along [1 −3 0]. Their component along it makes up 91% of their squared length, with each direction of k weighted by its splitting squared. Rashba's pattern makes up 54% of the spins' squared length, with the same weights.", "The remaining notes are on the crystal's structure and ground state.", "The crystal's relaxation moved far from the starting structure."]}, "run_times": {"this_property": ["r²SCAN single point (9 atoms, 75 k-points): 12 s on 4 vCPUs (AMD EPYC).", "r²SCAN single point (9 atoms, 288 k-points): 10 s on 16 vCPUs (AMD EPYC).", "r²SCAN single point with band energies (9 atoms, 75 k-points, bands at 231 k-points): 11 s on 16 vCPUs (AMD EPYC).", "r²SCAN single point with band energies, 2 runs (9 atoms, 75 k-points): 13 s (bands at 30 k-points) and 18 s (bands at 54 k-points) on 4 vCPUs (AMD EPYC).", "r²SCAN+SOC single point with band energies (9 atoms, 75 k-points, with a search for the band edges over many further k-points): 25 s on 16 vCPUs (AMD EPYC).", "Together these used 15 vCPU-minutes."]}}